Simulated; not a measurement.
{"formula": "CsRbReO4", "space_group": "I-4", "property": "a calculation that gave no result", "of": {"calculation": "magnetocrystalline anisotropy", "settings": {"functional": "r2SCAN", "self-consistent": false}}, "method": {"name": "magnetocrystalline anisotropy, for the crystal as relaxed in r²SCAN+rVV10", "program": "dft"}, "notes": ["The remaining notes are on the crystal's structure and ground state.", "r²SCAN+rVV10 can choose the wrong magnetic order, or give one to a crystal that really has none."], "caution": "The crystal's structure or ground state is in some doubt; see the notes after the results.", "structure": {"cell": {"a": 6.819, "c": 8.446}, "sites": [["Cs", "2a", 0, 0, 0], ["Rb", "2b", 0, 0, 0.5], ["Re", "2c", 0, 0.5, 0.25], ["O", "8g", 0.1517, 0.3228, 0.3438]], "relaxed_in": "r²SCAN+rVV10", "starting_structure": "a calculated one from the Alexandria database"}, "ground_state": {"method": "r²SCAN+rVV10", "program": "dft", "energy_above_hull_meV_per_atom": 133, "magnetic_order": "antiferromagnetic"}, "notes_on_the_results": {"notes": ["The anisotropy is not settled, since second variation couldn't be solved, and self-consistent runs alone aren't made for an order of so low a symmetry. The finest k-mesh has 30 points, with a smearing of 0.05 eV.", "The remaining notes are on the crystal's structure and ground state.", "Where a spin is spread over several atoms, as here, the gap in r²SCAN+rVV10 was typically about half of HSE06's in our tests."]}, "run_times": {"this_calculation": ["r²SCAN single point with force-theorem magnetic anisotropy, stopped by an error (14 atoms, 30 k-points, spin-polarised): 66 s on 16 vCPUs (Intel Xeon).", "r²SCAN single point (14 atoms, 30 k-points, spin-polarised): 19 s on 4 vCPUs (AMD EPYC).", "pymatgen, Ewald sums of magnetic dipoles: 1 s on 4 vCPUs (AMD EPYC).", "Together these used 19 vCPU-minutes."]}}